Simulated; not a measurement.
{"formula": "Bi2Ge2O7", "space_group": "C2/m", "property": "band gap under pressure", "method": {"name": "r²SCAN, from cells of slightly less and more volume with the shape and atoms relaxed, at 0 K", "program": "dft", "known_error": "In our tests of r²SCAN on nine mostly stiff crystals without moments, the gap's dE/d ln V was on average 1.0 eV from the measured one and its dE/dP 7 meV per GPa, though a soft crystal's error per GPa can be many times that."}, "notes": ["The slopes leave out spin–orbit coupling, which can change them.", "The remaining notes are on the crystal's structure and ground state.", "With spin–orbit coupling a gap in r²SCAN is usually too narrow, so it needn't be nearer the real one than the gap without."], "caution": "Some of these results are doubtful; see the notes after them.", "values": {"gap_slope_with_pressure_meV_per_GPa": null, "gap_slope_with_log_volume_eV": null, "least_direct_gap_slope_with_log_volume_eV": null, "hydrostatic_bulk_modulus_GPa": 57.6}, "structure": {"cell": {"a": 7.324, "b": 9.102, "c": 4.935, "beta": 99.45}, "sites": [["Bi", "4g", 0, 0.2992, 0], ["Ge", "4i", 0.2296, 0, 0.4336], ["O", "2c", 0, 0, 0.5], ["O", "4i", 0.3816, 0, 0.7513], ["O", "8j", 0.2614, 0.1588, 0.2494]], "relaxed_in": "r²SCAN", "starting_structure": "a calculated one, made by putting other elements into a structure from the Materials Project or the Crystallography Open Database and relaxing it with the learned potential PET-OMat"}, "ground_state": {"method": "r²SCAN", "program": "dft", "energy_above_hull_meV_per_atom": 48, "band_gap_eV": 2.43, "band_gap_with_spin_orbit_eV": 2.06, "magnetic_order": "none"}, "notes_on_the_results": {"notes": ["With 2% less and more volume (steps of 0.02 in ln V), and the shape and atoms relaxed, the pressure changes by +1.08 and −1.23 GPa, which is a bulk modulus of 57.6 GPa. Each 1% of volume changes a by 0.00%, b by 1.05% and c by 0.02%, and the angles too.", "The r²SCAN gap changes by +30 meV when squeezed and by −22 meV when stretched. Those make no single slope. The squeezed side alone gives a dE/d ln V of −1.51 eV and the stretched side −1.10, and neither counts as a result.", "The least direct gap changes by +28 meV when squeezed and by −19 meV when stretched. Those make no single slope. The squeezed side alone gives a dE/d ln V of −1.38 eV and the stretched side −0.97, and neither counts as a result.", "In this method a strain lowers the structure's energy, so it is mechanically unstable, and these results are for it with its symmetry kept.", "The remaining notes are on the crystal's structure and ground state.", "Learned potentials relaxed some other structures of this formula and put them higher, and DFT didn't calculate them, so one may still be lower.", "Without spin–orbit coupling, a wide gap in r²SCAN of an oxide of Bi is typically within about 10% of the measured edge of absorption."]}, "run_times": {"this_property": ["r²SCAN relaxation in a fixed cell, 7 runs (11 atoms, 250 k-points): from 10 s (2 steps) to 27 s (6 steps) on 16 vCPUs (AMD EPYC), summing to 2.0 min.", "r²SCAN single point with band energies, 3 runs (11 atoms, 60 k-points, bands at 68 k-points): 13 to 14 s each on 4 vCPUs (AMD EPYC), summing to 40 s.", "Together these used 35 vCPU-minutes."]}}